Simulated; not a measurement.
{"formula": "Cs2LiAl3F12", "space_group": "R-3m", "property": "orbital make-up of the electronic states", "method": {"name": "r²SCAN, with Löwdin's projections of the states", "program": "our DFT code", "known_error": "In our tests on 61 crystals, our DFT code and VASP agreed within 0.05 eV on a centre and 1 point on a share nine times in ten, but another choice of orbitals often changes a share by 10 to 60% of itself, and typically moves a centre by 0.1 eV, or by 0.3 for an early metal's d and 0.7 for a metal's p."}, "notes": ["Our DFT code projects the states on free atoms' orbitals, made orthogonal by Löwdin's method, and our own script averages over energy, so counts and shares are approximate.", "A shell's centre is the mean energy of the middle 80% of its filled states, over all its element's atoms, and its marks are the means around their 10% and 90% points. Its count includes its share of the bonds, so a formally empty shell has one too.", "What a shell has below the lowest energy that is counted, as in the 2s bands of N, O and F, is left out, so its count can be short.", "Energies are from the valence-band top, and states are counted down to −12 eV, or −17 for Cs 5p. A shell may have gaps between its marks, so its centre is a mean and needn't be a level. Weight in a distant band can pull a mark far out, and the centre too.", "The shares of the highest filled and the lowest empty state are means over any states that are degenerate with them. Those within 0.3 eV can differ, since a flatter band nearby can outweigh that state.", "The empty d shell of Cs isn't projected on, so the other atoms' shares take in part of that weight.", "These states are calculated without spin–orbit coupling, which would split Cs 5p.", "The remaining notes are on the crystal's structure and ground state.", "The gap of a halide in r²SCAN is typically 25 to 35% too narrow, by our tests."], "caution": "Some of these results are doubtful; see the notes after them.", "values": {"filled_shells": {"Cs 5p": {"electrons_per_atom": 5.9, "centre_eV": -4.22, "lower_mark_eV": -4.6, "upper_mark_eV": -2.8}, "Al 3p": {"electrons_per_atom": 0.5, "centre_eV": -3.63, "lower_mark_eV": -5.0, "upper_mark_eV": -1.3}, "F 2p": {"electrons_per_atom": 5.7, "centre_eV": -1.78, "lower_mark_eV": -4.4, "upper_mark_eV": -0.2}}, "shares_within_0.3_eV_of_the_valence_band_top_percent": {"F 2p": 98, "the rest": 2}, "shares_within_0.3_eV_of_the_conduction_band_bottom_percent": {"F 2p": 2, "Al 3p": 1, "the rest": 97}, "shares_of_the_highest_filled_state_percent": {"F 2p": 99}, "shares_of_the_lowest_empty_state_percent": {"F 2p": 1, "the rest": 99}}, "structure": {"cell": {"a": 6.974, "c": 17.488}, "sites": [["Cs", "6c", 0, 0, 0.373], ["Li", "3a", 0, 0, 0], ["Al", "9d", 0.5, 0, 0.5], ["F", "18h", 0.1255, 0.8745, 0.1821], ["F", "18h", 0.1385, 0.8615, 0.9317]], "relaxed_in": "r²SCAN", "starting_structure": "a measured one from the Crystallography Open Database"}, "ground_state": {"method": "r²SCAN", "program": "our DFT code", "energy_above_hull_meV_per_atom": 0, "magnetic_order": "none"}, "notes_on_the_results": {"notes": ["The highest energy at which Cs 5p holds most of the states is −4.06 eV, with no empty range between that and the next filled states.", "The rest of the states lies in shells that aren't named, such as most elements' outer s, or in no orbital, as between the atoms. At the conduction-band bottom it is so large that the named shells are a poor description. Most metals' empty p shells aren't projected on, so their neighbours' counts and shares take in part of that weight."]}, "run_times": {"this_property": ["Our DFT code, r²SCAN single point with density of states (18 atoms, 5×5×5 k-mesh, 10×10×10 k-mesh for the density of states): 16 s on 16 vCPUs (AMD EPYC)."]}}